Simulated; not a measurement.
{"formula": "Co4Ir", "space_group": "Imma", "property": "electric field gradients and quadrupole couplings", "method": {"name": "r²SCAN", "program": "dft", "known_error": "These runs use the DFT code's usual PAW data, as the ground state did."}, "notes": ["The gradients are for atoms at rest. Vzz is the tensor's principal value of largest size. A coupling is the size of eQVzz/h, for the isotope's tabulated quadrupole moment Q (Stone, IAEA, INDC(NDS)-0833, 2021). A site's number counts its element's sites in the structure's order.", "Spin–orbit coupling is left out, which can move the gradients at and beside Ir. In our tests it moved some heavy elements' by next to nothing, and Bi's in Bi₂Se₃ by over half.", "The gradients are those of the magnetic state, whose order, uneven filling of the orbitals or slight distortion can give a site a gradient or an asymmetry that the structure's symmetry forbids. Where it makes a site's atoms differ, the largest is given. An NQR line leaves out the hyperfine field of that order, which would split it.", "The remaining notes are on the crystal's structure and ground state.", "Another structure of this formula, one from Alexandria in space group I4/m, lies 20 meV per atom below the crystal.", "r²SCAN puts the magnetic metals Cr, Fe and Co too low in energy beside many of their compounds, so one that has been made can seem unstable, most of all where that element is among its competing phases.", "The magnetic orders were compared without spin–orbit coupling, which is strong on Ir, and can change which is lowest.", "r²SCAN can give a metal moments that are too large, or that the real one lacks, and can choose the wrong order."], "caution": "Some of these results are doubtful; see the notes after them.", "structure": {"cell": {"a": 3.903, "b": 5.026, "c": 11.896}, "sites": [["Co", "4a", 0, 0, 0], ["Co", "4e", 0, 0.25, 0.3885], ["Co", "8h", 0, 0.0083, 0.2006], ["Ir", "4e", 0, 0.25, 0.6032]], "relaxed_in": "r²SCAN", "starting_structure": "a calculated one from the Alexandria database"}, "values": {"sites": {"Co1": {"Vzz_1e21_V_per_m2": 2.63, "asymmetry": 0.58, "isotope": "59Co", "quadrupole_coupling_size_MHz": 26.7, "highest_NQR_line_MHz": 5.51}, "Co2": {"Vzz_1e21_V_per_m2": -1.44, "asymmetry": 0.43, "isotope": "59Co", "quadrupole_coupling_size_MHz": 14.6, "highest_NQR_line_MHz": 3.07}, "Co3": {"Vzz_1e21_V_per_m2": 1.8, "asymmetry": 0.52, "isotope": "59Co", "quadrupole_coupling_size_MHz": 18.3, "highest_NQR_line_MHz": 3.81}, "Ir": {"Vzz_1e21_V_per_m2": 5.01, "asymmetry": 0.02, "Vzz_axis": "along c (towards a neighbouring Co)", "isotope": "191Ir", "quadrupole_coupling_size_MHz": 98.8, "highest_NQR_line_MHz": 49.4}}}, "ground_state": {"method": "r²SCAN", "program": "dft", "energy_above_hull_meV_per_atom": 43, "magnetic_order": "ferromagnetic"}, "notes_on_the_results": {"notes": ["By Löwdin's projections in the DFT code, Ir's d orbitals hold 8.17 electrons, and dxy + dx²−y² − (dxz + dyz)/2 − dz² is 0.00, with z along the axis of Vzz. These counts move charge from anions to cations, so they compare only between sites with like neighbours, and to about 0.03 electron. A positive imbalance makes Vzz more positive, but uneven p orbitals, which aren't counted, often outweigh it.", "The gradient at Ir is less sure than the known error says.", "At Co1, Co2 and Co3, a coarser mesh of k-points may change the gradient by up to a quarter, or by 0.04 × 10²¹ V/m² where it is small."]}, "run_times": {"this_property": ["r²SCAN single point with electric field gradients (10 atoms, 3,840 k-points, spin-polarised): 3.2 min on 16 vCPUs (Intel Xeon).", "r²SCAN single point with electric field gradients on a coarser k-mesh as a check (10 atoms, 2,000 k-points, spin-polarised): 1.7 min on 16 vCPUs (Intel Xeon).", "r²SCAN single point (10 atoms, 960 k-points, spin-polarised): 65 s on 16 vCPUs (AMD EPYC).", "Together these used 96 vCPU-minutes."]}}